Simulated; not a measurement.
{"formula": "Al8SiO14", "space_group": "Pmc2_1", "property": "surface energy and band edges", "of": {"face": "(0 0 1)", "terminations": ["half a plane of O, with O at 0.08 Å and Al at 0.91 Å beneath it as cut", "half a plane of O, with Al at 1.14 Å beneath it as cut"]}, "method": {"name": "r²SCAN on a slab", "program": "dft"}, "notes": ["The cut leaves half of one plane on each side, and a face that ends in a whole plane can have very different values.", "The cut breaks 8.9 Al–O (1.95 to 2.00 Å) and 2.2 Si–O (1.60 Å) bonds per nm², for the two new faces together.", "The slab's two sides differ, so its energy and stress are their means, and any pair of numbers is in the order of the terminations.", "The slab is bare and stoichiometric. A learned potential (PET-OMat) chose its cut.", "The remaining notes are on the crystal's structure and ground state.", "The gap in r²SCAN is typically 20 to 30% too narrow, by our tests."], "caution": "Some of these results are doubtful; see the notes after them.", "values": {"mean_surface_energy_J_per_m2": null, "ionisation_energy_eV": null, "electron_affinity_eV": null}, "structure": {"cell": {"a": 2.938, "b": 7.688, "c": 22.99}, "sites": [["Al", "2a", 0, -0.003, 0], ["Al", "2a", 0, 0.0632, 0.1306], ["Al", "2a", 0, 0.1047, 0.7964], ["Al", "2a", 0, 0.4414, 0.6987], ["Al", "2a", 0, 0.4845, 0.825], ["Al", "2b", 0.5, 0.2684, 0.5858], ["Al", "2b", 0.5, 0.2302, 0.2442], ["Al", "2b", 0.5, 0.2459, 0.9108], ["Si", "2a", 0, 0.3737, 0.0292], ["O", "2a", 0, 0.1611, 0.8708], ["O", "2a", 0, 0.1587, 0.1964], ["O", "2a", 0, 0.2028, 0.5352], ["O", "2a", 0, 0.1802, 0.0597], ["O", "2a", 0, 0.3202, 0.7657], ["O", "2a", 0, 0.3447, 0.6295], ["O", "2a", 0, 0.3165, 0.2896], ["O", "2a", 0, 0.3426, 0.9605], ["O", "2b", 0.5, 0.0059, 0.2797], ["O", "2b", 0.5, 0.0523, 0.6199], ["O", "2b", 0.5, 0.0488, 0.964], ["O", "2b", 0.5, 0.4492, 0.8653], ["O", "2b", 0.5, 0.4409, 0.2008], ["O", "2b", 0.5, 0.4699, 0.0471]], "relaxed_in": "r²SCAN", "starting_structure": "a calculated one from the Materials Project", "slab": {"atoms": 184, "thickness_A": 46.0, "surface_cell": {"a": 5.88, "b": 7.69, "gamma": 90.0}}}, "ground_state": {"method": "r²SCAN", "program": "dft", "energy_above_hull_meV_per_atom": 104, "magnetic_order": "none"}, "notes_on_the_results": {"notes": ["As cut, the slab has an electric field inside, from a polar cut or from charge that passes between its sides, and it wasn't relaxed. Another termination of this face needn't have one. Such a field tilts a slab's levels, and makes its energy depend on its thickness. So its figures are unreliable, and none is given as a value."], "on_the_method": {"known_error": "None applies, since it gives no value."}}, "run_times": {"this_property": ["The learned potential PET-OMat, first guess at the structure, which DFT may not use (46 atoms): 15 s on 4 vCPUs (AMD EPYC).", "The learned potential PET-OMat, screening and relaxations of candidate slabs, 8 runs: from 10 s (at most 128 atoms) to 16 min (at most 200 atoms, 7 faces) on 16 vCPUs, summing to 51 min.", "r²SCAN single point, 24 runs: from 12 s (46 atoms, 35 k-points) to 23 min (230 atoms, 38 k-points, cell with vacuum) on 16 vCPUs (AMD EPYC), summing to 83 min.", "r²SCAN single point, 2 runs (46 atoms, 28 k-points): 38 to 40 s each on 4 vCPUs (AMD EPYC).", "r²SCAN single point, 2 runs: 6 s (46 atoms, 513 k-points) and 8 s (92 atoms, 240 k-points) on one H100 GPU.", "r²SCAN single point (46 atoms, 418 k-points): 8.0 min on 4 vCPUs (Intel Xeon Platinum 8488C).", "r²SCAN relaxation in a fixed cell, 3 runs (cell with vacuum): from 38 s (92 atoms, 6 k-points, 5 steps) to 9.8 min (138 atoms, 26 k-points, 19 steps) on 16 vCPUs (AMD EPYC), summing to 12 min.", "r²SCAN single point with band energies (138 atoms, 57 k-points, bands at 19 k-points, cell with vacuum): 4.9 min on 16 vCPUs (AMD EPYC).", "r²SCAN single point with band energies (46 atoms, 21 k-points, bands at 1 k-point): 25 s on 4 vCPUs (AMD EPYC).", "HSE06 single point (46 atoms, 21 k-points): 29 s on 16 vCPUs (AMD EPYC).", "Together these used 41 vCPU-hours and 14 s of an H100.", "These runs were for 8 cuts of its faces together."]}}